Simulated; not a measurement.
{"reaction": "PtMe2(PMe3)2 → PtMe(PMe3)2 + Me", "what": "Loss of Me from dimethylbis(trimethylphosphine)platinum as a radical, in the gas", "ligands": {"Me": "methyl", "PMe3": "trimethylphosphine"}, "about": "Each species is calculated as one uncharged molecule in vacuum, in its lowest form found, whatever its form in a real solid, liquid or vapour. Molecules are chosen to fill series, and some have never been made.", "series": ["Loss of Me from MMe2(PMe3)2 as a radical, in the gas"], "method": {"program": "The DFT code, in Gaussian basis sets, with all electrons and scalar relativity (X2C).", "structures": "Shapes, conformers and spins were searched with the learned potential OrbMol-v2. The lowest few of each spin were then relaxed in PBE0-D3(BJ), which also gave the harmonic vibrations. That used x2c-TZVPPall on C and H, and the energies' basis on other atoms.", "energies": "Single points on those structures, each with a search for lower electronic states, in x2c-TZVPPall (quadruple zeta from K on) with added diffuse functions, and with no counterpoise correction. Open shells are unrestricted, and so is a singlet where that lowers it. Each species has the spin that is lowest in ωB97M-V, which is the main method. ωB97M(2) is a double hybrid. Its second-order term can fail badly for a partly filled d shell, above all in the first row.", "CCSD(T)": "On restricted Hartree–Fock orbitals, in x2c-TZVPPall, plus MP2's change on going to x2c-QZVPPall with added diffuse functions. Hf to Hg instead have cc-pwCVTZ-PP and cc-pwCVQZ-PP, with core potentials. The valence is correlated, with any shells just under it, and the rest is frozen. It isn't extrapolated to a complete basis.", "thermal_terms": "An ideal gas at 1 bar, of rigid rotors with PBE0-D3(BJ)'s unscaled harmonic vibrations. The entropy of modes under about 100 cm⁻¹ is damped by Grimme's formula. Only one conformer counts, so entropies and free energies of floppy molecules are rough. All the methods share these terms, and the spin–orbit shift.", "charges_and_bond_orders": "Intrinsic charges and spin populations come from the DFT code's own form of intrinsic atomic orbitals, and bond orders are Wiberg–Mayer indices in similar orbitals.", "spin_orbit_coupling": "Its shift is that of self-consistent two-component PBE0, in a triple-zeta basis with spin–orbit core potentials on heavy atoms. A light degenerate radical has its first-order lowering instead, and a free F, Cl or Br atom has its hydride's shift plus that lowering (an atom's from the DFT code's built-in PBE atom)."}, "check_against_measurements": "This reaction counts as unchecked, as the check had too few cases like it. On 30 measured transition metals' bond enthalpies (nearly all to F, Cl or methyl, and none of them to Zr or Hf), ωB97M-V is off by a mean of 18 kJ/mol (4.8%), and passes the marks that were set beforehand.", "check_of_the_search": "Of 139 random reactions that were searched again, with 2.5 times the effort and other random starts, 0 of 263 species and 2 of 32 saddles came out over 4 kJ/mol lower. The largest fall in a barrier was 41 kJ/mol (13%). The reaction enthalpies moved by a mean of 0.1 kJ/mol (0.04%). That leaves out 1 whose repeat hadn't ended.", "products_less_reactants": {"enthalpy_at_298_K_kJ_per_mol": {"ωB97M-V": 285.5, "PBE0-D3(BJ)": 274.9, "r²SCAN-D4": 258.4, "ωB97M(2)": 293.8, "CCSD(T)": 285.6}, "agreement": "The 5 values agree on its sign. They span 35 kJ/mol, or 12% of ωB97M-V's.", "its_parts_kJ_per_mol": {"ωB97M-V electronic energy": 303.2, "spin–orbit shift": -0.7, "PBE0-D3(BJ) zero-point energy": -24.0, "heating to 298 K": 7.0}, "PBE0-D3(BJ)_entropy_at_298_K_J_per_mol_K": 192, "ωB97M-V_Gibbs_energy_at_1_bar_kJ_per_mol": {"298 K": 228, "500 K": 190, "700 K": 152}, "D3(BJ)_dispersion's_part_of_PBE0's_value_kJ_per_mol": 14.7}, "the_broken_bond_in_PBE0-D3(BJ)": {"ligand": "Me", "distances_Å": {"Pt–C": 2.095}, "bond_order": 0.57, "relaxed_force_constant_N_per_m": 215, "ligand's_intrinsic_charge_e": -0.4, "ligand's_Bader_charge_e": -0.3, "electronic_energy_to_part_the_unrelaxed_fragments_kJ_per_mol": 341, "their_relaxation_afterwards_kJ_per_mol": {"the rest": -9, "the ligand": -39}}, "ceilings_on_the_rate": {"method": "A rough ceiling, as no path was searched: the equilibrium constant, times the rate at which the two products would rejoin if every collision of hard spheres 5 Å across did so, and at most kT/h. A barrier to rejoining, a change of spin or the need to line up makes the real rate lower, perhaps by powers of ten. It's the forward rate alone, in the high-pressure limit, so a small molecule at a reactor's pressure can be far slower, and a surface far faster. The rates aren't checked against measurements, and an error of 10 kJ/mol changes one 8-fold at 300 °C. The methods share their entropies, whose error can be tenfold too, and isn't in the spread.", "200 °C": {"log10_of_the_rate_per_s": {"ωB97M-V": -11.5, "PBE0-D3(BJ)": -10.4, "r²SCAN-D4": -8.5, "ωB97M(2)": -12.4, "CCSD(T)": -11.5}, "spread_across_methods_in_powers_of_ten": 3.9, "in_ωB97M-V": {"set_by": "the products' parting", "ΔH_kJ_per_mol": 286, "log10_of_the_prefactor_of_exp(−ΔH/RT)_per_s": 20.1}}, "300 °C": {"log10_of_the_rate_per_s": {"ωB97M-V": -6.1, "PBE0-D3(BJ)": -5.1, "r²SCAN-D4": -3.6, "ωB97M(2)": -6.8, "CCSD(T)": -6.1}, "spread_across_methods_in_powers_of_ten": 3.2, "in_ωB97M-V": {"set_by": "the products' parting", "ΔH_kJ_per_mol": 286, "log10_of_the_prefactor_of_exp(−ΔH/RT)_per_s": 20.0}}, "400 °C": {"log10_of_the_rate_per_s": {"ωB97M-V": -2.3, "PBE0-D3(BJ)": -1.4, "r²SCAN-D4": -0.2, "ωB97M(2)": -2.9, "CCSD(T)": -2.3}, "spread_across_methods_in_powers_of_ten": 2.7, "in_ωB97M-V": {"set_by": "the products' parting", "ΔH_kJ_per_mol": 285, "log10_of_the_prefactor_of_exp(−ΔH/RT)_per_s": 19.9}}}, "species": [{"species": "PtMe2(PMe3)2", "name": "dimethylbis(trimethylphosphine)platinum", "formula": "C8H24P2Pt", "spin": "singlet", "spins_tried": ["singlet", "triplet"], "starts_relaxed": {"by the learned potential": 38, "by DFT, until clearly higher": 5}, "in_PBE0-D3(BJ)": {"bonds_to_the_centre": [{"ligand": "Me", "count": 2, "distances_Å": {"Pt–C": 2.095}, "bond_order": 0.57, "relaxed_force_constant_N_per_m": 215, "ligand's_intrinsic_charge_e": -0.4}, {"ligand": "PMe3", "count": 2, "distances_Å": {"Pt–P": 2.267}, "bond_order": 0.52, "relaxed_force_constant_N_per_m": 194, "ligand's_intrinsic_charge_e": 0.24}], "angles_degrees": {"C–Pt–C": [83], "C–Pt–P": [86, 169], "P–Pt–P": [105]}, "centre's_charge_e": {"intrinsic": 0.33, "Bader": 0.01}, "dipole_moment_D": 5.21, "highest_filled_level_eV": -5.89, "orbital_gap_eV": 5.5, "zero_point_energy_kJ_per_mol": 796.1, "entropy_at_298_K_J_per_mol_K": 587, "strongest_harmonic_infrared_bands_[cm⁻¹,km/mol]": [[958, 297], [977, 104], [3014, 143], [3053, 90], [3083, 80]], "atoms_Å": "Pt 0.000 0.000 0.000; C -0.810 1.861 -0.518; H -1.329 2.283 0.345; H -1.557 1.709 -1.304; H -0.110 2.621 -0.878; C -1.754 -0.162 1.134; H -2.070 -1.171 1.417; H -2.582 0.293 0.585; H -1.626 0.410 2.060; C 1.189 1.093 -3.019; P 1.727 0.543 -1.365; C 3.044 -0.631 -1.844; C 2.732 1.947 -0.780; H 0.459 1.893 -2.919; H 0.708 0.257 -3.528; H 2.036 1.439 -3.615; H 3.605 -0.950 -0.967; H 2.600 -1.511 -2.312; H 3.731 -0.165 -2.553; H 3.241 1.657 0.140; H 3.472 2.246 -1.524; H 2.080 2.789 -0.553; C 0.411 -2.140 2.638; P 0.537 -2.043 0.822; C 2.169 -2.832 0.583; C -0.563 -3.389 0.268; H -0.572 -1.798 2.955; H 0.580 -3.159 2.993; H 1.159 -1.478 3.077; H 2.953 -2.177 0.965; H 2.352 -3.012 -0.475; H 2.215 -3.784 1.117; H -0.339 -4.325 0.783; H -0.436 -3.529 -0.806; H -1.599 -3.108 0.452"}}, {"species": "PtMe(PMe3)2", "name": "methylbis(trimethylphosphine)platinum", "formula": "C7H21P2Pt", "spin": "doublet", "⟨S²⟩_in_ωB97M-V": 0.754, "starts_relaxed": {"by the learned potential": 32, "by DFT, until clearly higher": 3}, "in_PBE0-D3(BJ)": {"bonds_to_the_centre": [{"ligand": "Me", "count": 1, "distances_Å": {"Pt–C": 2.089}, "bond_order": 0.62, "relaxed_force_constant_N_per_m": 211, "ligand's_intrinsic_charge_e": -0.46}, {"ligand": "PMe3", "count": 1, "distances_Å": {"Pt–P": 2.257}, "bond_order": 0.57, "relaxed_force_constant_N_per_m": 201, "ligand's_intrinsic_charge_e": 0.16}, {"ligand": "PMe3", "count": 1, "distances_Å": {"Pt–P": 2.244}, "bond_order": 0.64, "relaxed_force_constant_N_per_m": 189, "ligand's_intrinsic_charge_e": 0.22}], "angles_degrees": {"C–Pt–P": [92, 164], "P–Pt–P": [104]}, "centre's_charge_e": {"intrinsic": 0.08, "Bader": -0.25}, "centre's_intrinsic_spin_population": 0.52, "dipole_moment_D": 4.75, "highest_filled_level_eV": -3.84, "orbital_gap_eV": 2.68, "zero_point_energy_kJ_per_mol": 693.9, "entropy_at_298_K_J_per_mol_K": 584, "strongest_harmonic_infrared_bands_[cm⁻¹,km/mol]": [[952, 328], [974, 86], [1302, 67], [3001, 69], [3040, 80]], "atoms_Å": "Pt 0.000 0.000 0.000; C 0.389 -1.009 -1.788; H 0.099 -0.463 -2.693; H 1.453 -1.251 -1.880; H -0.164 -1.954 -1.792; C 0.556 1.096 3.295; P -0.689 0.526 2.084; C -1.487 -0.819 3.030; C -1.959 1.835 2.220; H 1.019 2.016 2.940; H 0.108 1.274 4.275; H 1.334 0.338 3.387; H -1.811 -0.484 4.019; H -2.348 -1.185 2.469; H -0.782 -1.644 3.137; H -1.569 2.769 1.814; H -2.828 1.547 1.627; H -2.265 1.994 3.256; C 1.349 3.291 0.301; P 0.834 1.924 -0.800; C 2.314 1.754 -1.848; C -0.332 2.772 -1.914; H 0.511 3.600 0.926; H 1.702 4.152 -0.272; H 2.154 2.944 0.950; H 2.102 1.041 -2.644; H 2.611 2.712 -2.281; H 3.133 1.357 -1.249; H -1.227 3.051 -1.357; H 0.113 3.665 -2.359; H -0.628 2.079 -2.703"}}, {"species": "Me", "name": "methyl radical", "formula": "CH3", "smiles": "[CH3]", "spin": "doublet", "⟨S²⟩_in_ωB97M-V": 0.753}], "run_times": ["search over shapes, conformers and spins, with the learned potential OrbMol-v2, 3 runs (4 to 35 atoms): 14 to 552 s each on 4 vCPUs (AMD EPYC).", "PBE0-D3(BJ) relaxations and vibrations, in the DFT code, 2 runs (31 to 35 atoms): 766 to 987 s each on 16 vCPUs (AMD EPYC).", "single points in four functionals, with PBE0's charges and bond orders, in the DFT code, 2 runs (31 to 35 atoms): 250 to 359 s each on 16 vCPUs (AMD EPYC).", "PBE0-D3(BJ) relaxations and vibrations, in the DFT code (4 atoms): 14 s on 4 vCPUs (Intel Xeon).", "single points in four functionals, with PBE0's charges and bond orders, in the DFT code (4 atoms): 15 s on 4 vCPUs (AMD EPYC).", "PBE0 single points without and with spin–orbit coupling, in the DFT code, 2 runs (31 to 35 atoms): 24 to 125 s each on 16 vCPUs (AMD EPYC).", "CCSD(T) in a triple-zeta basis, and MP2 in a quadruple-zeta one, in the DFT code, 2 runs (31 to 35 atoms): 74 to 221 s each on one H200.", "PBE0 single points without and with spin–orbit coupling, in the DFT code (4 atoms): 3 s on 4 vCPUs (AMD EPYC).", "CCSD(T) in a triple-zeta basis, and MP2 in a quadruple-zeta one, in the DFT code (4 atoms): 4 s on 4 vCPUs (AMD EPYC).", "PBE0-D3(BJ) single points of the two unrelaxed fragments, in the DFT code (31 atoms): 30 s on 8 vCPUs (AMD EPYC)."]}